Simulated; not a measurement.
{"formula": "HfS2", "space_group": "R-3m", "property": "relaxed structure and formation energy", "method": {"name": "r²SCAN+rVV10", "program": "our DFT code", "known_error": "On layered crystals in our tests, it missed measured formation enthalpies by 0.08 eV per atom and volumes by 1.9% on average. Its competing phases and elements may have used any of our builds. Put on one zero, their energies agreed within 0.13 meV per atom in nine of ten, but about one magnetic run in fifty ended in another state."}, "notes": ["A learned potential took the relaxation's first steps, and DFT finished it. No distortion of lower symmetry was looked for, except any that an order of spins or orbitals brings, so the crystal may be unstable against one.", "The values with spin–orbit coupling rest on a further run, with no atom moved. All the others leave it out.", "The hull is built from a list of measured and predicted phases of these elements, in the same method. Most of those were relaxed by a learned potential and then loosely by DFT, which in a few left the potential's cell as it was.", "In our tests the cohesive energies of 22 transition metals missed by 0.4 eV per atom on average, and a compound carries its elements' errors in proportion.", "The formation energy is relative to hcp Hf and orthorhombic S₈.", "The gap in r²SCAN+rVV10 is typically 20 to 30% too narrow, by our tests."], "values": {"formation_energy_eV_per_atom": -1.799, "energy_above_hull_meV_per_atom": 7, "cohesive_energy_eV_per_atom": 6.08, "band_gap_eV": 1.26, "gap_is_direct": false, "least_direct_gap_eV": 2.32, "density_g_per_cm3": 5.87, "volume_Å3_per_atom": 22.89, "magnetic_order": "none", "formation_energy_with_spin_orbit_eV_per_atom": -1.796, "band_gap_with_spin_orbit_eV": 1.25, "least_direct_gap_with_spin_orbit_eV": 2.25, "dimensions_of_bonding": 2, "is_polar": false, "nearest_neighbours_Å": {"Hf–S": 2.54}, "neighbours": {"Hf": "6 S at 2.54 Å [HfS₆ octahedron]", "S": "3 Hf at 2.54 Å"}, "shortest_distances_of_other_pairs_Å": {"Hf–Hf": 3.63}, "lowest_mixture_of_other_formulas": [{"formula": "Hf13S24", "space_group": "P-1", "share_of_atoms": 0.822, "formation_energy_eV_per_atom": -1.789, "structure_is_by_analogy": true}, {"formula": "HfS3", "space_group": "P2_1/m", "share_of_atoms": 0.178, "formation_energy_eV_per_atom": -1.393, "structure_is_from": "the Materials Project"}], "energy_above_that_mixture_meV_per_atom": -80}, "measured": ["Measured on HfS2 (C6): band gap 1.96 eV (indirect).", "Measured on HfS2 (P-3m1): band gap 2.02 eV (300 K, transmittance and thermoreflectance).", "Measured on HfS2 (P-3m1): band gap 2.06 eV (an indirect gap, at 20 K, by optical transmittance and thermoreflectance, on a single crystal).", "Measured on HfS2 (hexagonal, P-3m1): density 6.03 g/cm³ (theoretical density).", "Measured on HfS2 (P-3m1): density 6.03 g/cm³."], "structure": {"cell": {"a": 3.633, "c": 18.021}, "sites": [["Hf", "3a", 0, 0, 0], ["S", "6c", 0, 0, 0.2536]], "relaxed_in": "r²SCAN+rVV10", "before_relaxation": {"source": "a calculated one from the Alexandria database", "space_group": "R-3m", "cell": {"a": 3.646, "c": 20.351}, "sites": [["Hf", "3a", 0, 0, 0], ["S", "6c", 0, 0, 0.2624]]}}, "repeats": [{"of": "relaxation and ground state", "report": ["VASP relaxed HfS₂ again in r²SCAN+rVV10, from our DFT code's structure but with its own starting spins, with VASP's own PAW files and energies of the elements. Our DFT code's values are in brackets.", "It has space group R-3m, with a = 3.631 Å (3.633 Å), c = 17.996 Å (18.021 Å).", "Formation energy: −1.810 eV per atom (−1.799).", "Volume: 22.83 Å³ per atom (22.89).", "Gap: 1.25 eV (1.26)."], "run_times": {"this_calculation": ["The learned potential PET-OMat, finite-difference Hessian to precondition DFT's relaxation, 2 runs (3 atoms): 8 to 10 s each on 4 vCPUs (AMD EPYC)."]}}], "notes_on_the_results": {"notes": ["Through its 6 S, Hf shares edges with 6 Hf.", "The strongest bonds, judged by their lengths, form layers, and the shortest contact between those is S–S at 3.77 Å.", "The crystal lies 7 meV per atom above another structure of this formula, in space group P-3m1. That structure has a formation energy of −1.806 eV per atom and 22.4 Å³ per atom, and is listed with 9 atoms in its primitive cell. On its own mesh of k-points, that structure's gap is 1.4 eV in r²SCAN+rVV10.", "No moments survive from a start with parallel spins.", "The band gap is indirect, from a point near k = (0.06, 0.06, 0) to the zone-boundary point k = (0, 0.5, 1). The least direct gap lies at Γ. Here k is in the reciprocal axes of the conventional cell."]}, "run_times": {"relaxation_and_ground_state": ["The learned potential PET-MAD, first guess at the structure, which DFT may not use (3 atoms): 9 s on 4 vCPUs (AMD EPYC).", "Our DFT code, r²SCAN+rVV10 single point, 2 runs (3 atoms): 4 s (108 k-points) and 5 s (196 k-points, spin-polarised) on 4 vCPUs (AMD EPYC).", "Our DFT code, r²SCAN+rVV10 relaxation, 2 runs (3 atoms): 6 s (500 k-points, 4 steps) and 7 s (196 k-points, 7 steps) on 4 vCPUs (AMD EPYC).", "Our DFT code, r²SCAN+rVV10 single point with band energies, 2 runs (3 atoms, 196 k-points): 5 s (bands at 99 k-points) and 5 s (bands at 16 k-points) on 4 vCPUs (AMD EPYC).", "Our DFT code, r²SCAN+rVV10+SOC single point with band energies (3 atoms, 108 k-points, bands at 10 k-points): 6 s on 4 vCPUs (AMD EPYC).", "Together these used 3.1 vCPU-minutes."]}}